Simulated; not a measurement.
{"formula": "Na2Te", "space_group": "Fm-3m", "property": "relaxed structure and ground state", "method": {"name": "vdW-DF2", "program": "VASP 6.6.1", "in_general": "The crystal is relaxed with density functional theory in VASP, a plane-wave PAW code, using vdW-DF2, a nonlocal van der Waals functional, with spin. DFT starts from a learned potential's guess (PET-MAD or PET-OMat) where that lies near the starting structure, and from the starting structure too where the guess goes far. A few collinear magnetic orders are tried wherever a moment survives, and the relaxation keeps the starting symmetry unless such an order lowers it. All this is at 0 K, for perfectly ordered crystals, without zero-point energy, spin–orbit coupling or a Hubbard U. VASP gives the energies, forces and stresses, and our own optimiser moves the atoms and the cell, with the stress corrected for the finite cutoff.", "caveats": ["Spin–orbit coupling, which is left out, may narrow this gap. In our tests on 257 tellurides, pooled over methods from PBE and r²SCAN to hybrids and G₀W₀, it took 0.2 eV off the gap in the median, and up to 0.6."]}, "structure": {"cell": {"a": 7.383}, "sites": [["Na", "8c", 0.25, 0.25, 0.25], ["Te", "4a", 0, 0, 0]], "relaxed_in": "vdW-DF2", "starting_structure": "a measured one from the Crystallography Open Database", "before_relaxation": {"space_group": "Fm-3m", "cell": {"a": 7.331}, "sites": [["Na", "8c", 0.25, 0.25, 0.25], ["Te", "4a", 0, 0, 0]]}}, "values": {"volume_Å3_per_atom": 33.54, "density_g_per_cm3": 2.86, "formation_energy_eV_per_atom": -1.06, "band_gap_eV": 1.86, "least_direct_gap_eV": 1.86, "magnetic_order": "none"}, "measured": ["Measured at an unlisted temperature: a = 7.331 Å (Klemm et al., Zeitschrift für anorganische und allgemeine Chemie 241, 281, 1939; COD 1538741). Cells that old were often given in kX units, and so may be 0.2% too short. The relaxed volume is 2.1% larger."], "notes_on_the_results": {"notes": ["Relaxed Na₂Te: space group Fm-3m, 3 atoms in the primitive cell, 33.54 Å³ per atom, 2.86 g/cm³", "Neighbours: Na has 4 Te at 3.20 Å [NaTe₄ tetrahedron]. Te has 8 Na at 3.20 Å [TeNa₈ cube]. The shortest Na–Na distance is 3.69 Å.", "Formation energy: −1.060 eV per atom, from bcc Na (space group Im-3m) and trigonal Te (space group P3_121).", "Magnetism: no moments survive from a start with parallel spins.", "Band gap (vdW-DF2): 1.86 eV, direct, at Γ. Spin–orbit coupling, which is left out, may narrow this gap. In our tests on 257 tellurides, pooled over methods from PBE and r²SCAN to hybrids and G₀W₀, it took 0.2 eV off the gap in the median, and up to 0.6."]}, "run_times": {"this_calculation": ["The learned potential PET-MAD, first guess at the structure, which DFT may not use (3 atoms): 10 s on 4 vCPUs (AMD EPYC).", "VASP, vdW-DF2 single point, 2 runs (3 atoms): 9 s (4×4×4 k-mesh, spin-polarised, light settings) and 21 s (6×6×6 k-mesh) on 16 vCPUs (Intel Xeon).", "The learned potential PET-OMat, finite-difference Hessian to precondition DFT's relaxation (3 atoms): 10 s on 4 vCPUs (AMD EPYC).", "VASP, vdW-DF2 relaxation (3 atoms, 4×4×4 k-mesh, 3 steps): 26 s on 16 vCPUs (AMD EPYC).", "VASP, vdW-DF2 single point with band energies (3 atoms, 5×5×5 k-mesh, bands at 31 k-points): 20 s on 16 vCPUs (Intel Xeon).", "Together these used 22 vCPU-minutes."]}}